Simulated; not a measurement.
{"formula": "SrNb3O7N", "space_group": "Cm", "property": "relaxed structure and formation energy", "method": {"name": "r²SCAN", "program": "dft", "known_error": "On oxides and halides in our tests, it missed measured formation enthalpies by 0.07 eV per atom and volumes by 1% on average. Its competing phases and elements may have used any of our builds. Put on one zero, their energies agreed within 0.13 meV per atom in nine of ten, but about one magnetic run in fifty ended in another state."}, "notes": ["A learned potential took the relaxation's first steps, and DFT finished it. No distortion of lower symmetry was looked for, except any that an order of spins or orbitals brings, so the crystal may be unstable against one.", "The hull is built from a list of measured and predicted phases of these elements, in the same method. Most of those were relaxed by a learned potential and then loosely by DFT, which in a few left the potential's cell as it was.", "In our tests the cohesive energies of 22 transition metals missed by 0.4 eV per atom on average, and a compound carries its elements' errors in proportion.", "A label such as Sr1 counts that element's sites, in the structure's order.", "The formation energy is relative to fcc Sr (ferromagnetic in r²SCAN, unlike the real metal; the moments lower that metal by about 8 meV per Sr atom), bcc Nb, O₂ molecules and N₂ molecules.", "Our list of phases has no other structure of this formula, so none was compared.", "The relaxed crystal is itself among the listed phases, one from the Materials Project.", "The gap in r²SCAN is typically 20 to 30% too narrow, by our tests."], "structure": {"cell": {"a": 20.502, "b": 3.795, "c": 8.864, "beta": 90.62}, "sites": [["Sr", "2a", 0, 0, 0], ["Sr", "2a", 0.0377, 0, 0.4945], ["Nb", "2a", 0.2525, 0, 0.9746], ["Nb", "2a", 0.3844, 0, 0.2905], ["Nb", "2a", 0.3932, 0, 0.6851], ["Nb", "2a", 0.6422, 0, 0.8094], ["Nb", "2a", 0.6436, 0, 0.1831], ["Nb", "2a", 0.7778, 0, 0.4981], ["O", "2a", 0.1708, 0, 0.16], ["O", "2a", 0.3107, 0, 0.4957], ["O", "2a", 0.3162, 0, 0.1519], ["O", "2a", 0.317, 0, 0.8349], ["O", "2a", 0.4443, 0, 0.5023], ["O", "2a", 0.4545, 0, 0.1692], ["O", "2a", 0.4561, 0, 0.8273], ["O", "2a", 0.5789, 0, 0.6641], ["O", "2a", 0.5818, 0, 0.3284], ["O", "2a", 0.7223, 0, 0.6509], ["O", "2a", 0.7247, 0, 0.3379], ["O", "2a", 0.7321, 0, 0.0078], ["O", "2a", 0.8698, 0, 0.6581], ["O", "2a", 0.8715, 0, 0.3429], ["N", "2a", 0.174, 0, 0.8381], ["N", "2a", 0.5917, 0, 0.9992]], "relaxed_in": "r²SCAN", "before_relaxation": {"source": "a calculated one from the Alexandria database", "space_group": "Cm", "cell": {"a": 20.817, "b": 3.834, "c": 9.006, "beta": 90.52}, "sites": [["Sr", "2a", 0, 0, 0], ["Sr", "2a", 0.0382, 0, 0.4954], ["Nb", "2a", 0.2526, 0, 0.9733], ["Nb", "2a", 0.3843, 0, 0.289], ["Nb", "2a", 0.394, 0, 0.6841], ["Nb", "2a", 0.642, 0, 0.8103], ["Nb", "2a", 0.643, 0, 0.1833], ["Nb", "2a", 0.7775, 0, 0.4985], ["O", "2a", 0.1702, 0, 0.1604], ["O", "2a", 0.3109, 0, 0.4953], ["O", "2a", 0.317, 0, 0.1503], ["O", "2a", 0.3169, 0, 0.8343], ["O", "2a", 0.4457, 0, 0.5036], ["O", "2a", 0.4546, 0, 0.1673], ["O", "2a", 0.4562, 0, 0.8284], ["O", "2a", 0.579, 0, 0.6646], ["O", "2a", 0.581, 0, 0.3287], ["O", "2a", 0.7219, 0, 0.6516], ["O", "2a", 0.7236, 0, 0.3399], ["O", "2a", 0.7325, 0, 0.01], ["O", "2a", 0.8699, 0, 0.6585], ["O", "2a", 0.872, 0, 0.3434], ["N", "2a", 0.1739, 0, 0.8389], ["N", "2a", 0.5915, 0, 0.9993]]}}, "values": {"formation_energy_eV_per_atom": -2.742, "energy_above_hull_meV_per_atom": 104, "cohesive_energy_eV_per_atom": 6.56, "band_gap_eV": 1.98, "gap_is_direct": false, "least_direct_gap_eV": 2.23, "density_g_per_cm3": 4.74, "volume_Å3_per_atom": 14.37, "magnetic_order": "none", "dimensions_of_bonding": 3, "is_polar": true, "nearest_neighbours_Å": {"Nb–O": 1.78, "Nb–N": 1.94, "Sr–O": 2.56}, "neighbours": {"Sr1": "4 O (2 at 2.59 and 2 at 2.60 Å) and 2 N at 2.67 Å [SrO₄N₂ trigonal prism]", "Sr2": "6 O (2 at 2.56, 2 at 2.57 and 2 at 2.70 Å) [distorted SrO₆ trigonal prism]", "Nb1": "5 O (4 at 1.82 to 2.03 and 1 at 2.36 Å) and 1 N at 2.00 Å [NbO₅N octahedron, uneven bonds, angles 75 to 105°]", "Nb2": "6 O (4 at 1.80 to 1.97 and 2 at 2.23 to 2.38 Å) [NbO₆ octahedron, uneven bonds, angles 73 to 104°]", "Nb3": "6 O (5 at 1.79 to 2.06 and 1 at 2.37 Å) [NbO₆ octahedron, uneven bonds, angles 75 to 105°]", "Nb4": "3 O (1 at 1.82, 1 at 2.17 and 1 at 2.53 Å) and 3 N (1 at 1.98 and 2 at 2.02 Å) [NbO₃N₃ octahedron, uneven bonds, angles 71 to 108°]", "Nb5": "5 O (4 at 1.82 to 2.14 and 1 at 2.40 Å) and 1 N at 1.94 Å [NbO₅N octahedron, uneven bonds, angles 74 to 106°]", "Nb6": "6 O (2 at 1.78, 2 at 2.01 and 2 at 2.35 to 2.38 Å, the nearest two 103° apart) [NbO₆ octahedron, uneven bonds, angles 73 to 103°]", "O1, O13 and O14": "3 Nb (2 at 1.97 to 1.99 and 1 at 2.35 to 2.38 Å, the nearest two 145 to 149° apart)", "O2 and O12": "4 Nb (2 at 1.97 to 2.01 and 2 at 2.37 to 2.53 Å, the nearest two 141 to 150° apart)", "O3": "2 Nb at 1.85 and 2.03 Å (171° apart)", "O4, O10 and O11": "2 Nb (1 at 1.78 to 1.82 and 1 at 2.06 to 2.17 Å) (167 to 177° apart)", "O5": "2 Nb at 1.94 and 2.23 Å (114° apart) and 2 Sr at 2.70 Å", "O6, O7, O8 and O9": "1 Nb at 1.79 to 1.82 Å and 2 Sr at 2.56 to 2.60 Å", "N1": "3 Nb (1 at 2.00 and 2 at 2.02 Å)", "N2": "2 Nb at 1.94 and 1.98 Å (115° apart) and 2 Sr at 2.67 Å"}, "shortest_distances_of_other_pairs_Å": {"Nb–Nb": 3.28, "Sr–Sr": 3.8, "Sr–Nb": 3.85}, "lowest_mixture_of_other_formulas": [{"formula": "SrNb2O6", "space_group": "P2_1/c", "share_of_atoms": 0.75, "formation_energy_eV_per_atom": -3.131, "structure_is_from": "the Materials Project"}, {"formula": "NbON", "space_group": "P2_1/c", "share_of_atoms": 0.25, "formation_energy_eV_per_atom": -1.989, "structure_is_from": "the Materials Project"}], "energy_above_that_mixture_meV_per_atom": 104}, "notes_on_the_results": {"notes": ["Through its 4 O and 2 N, Sr1 shares faces with 2 Sr, and corners with 8 Nb. Through its 6 O, Sr2 shares faces with 2 Sr, and corners with 8 Nb. Through its 3 to 6 O and 0 to 3 N, each Nb shares edges with 3 to 4 Nb, and corners with 0 to 4 Sr and 3 to 4 Nb (Nb–O/N–Nb 140 to 177°).", "No moments survive from a start with parallel spins.", "The band gap is indirect, from the zone-boundary point k = (0.5, 0.5, −0.5) to Γ. The least direct gap lies at the zone-boundary point k = (1, 0, −0.5). Here k is in the reciprocal axes of the conventional cell."]}, "run_times": {"relaxation_and_ground_state": ["The learned potential PET-MAD, first guess at the structure, which DFT may not use (24 atoms): 21 s on 4 vCPUs (AMD EPYC).", "r²SCAN single point, 2 runs (24 atoms): 14 s (36 k-points, spin-polarised) and 17 s (120 k-points) on 16 vCPUs (AMD EPYC).", "r²SCAN relaxation (24 atoms, 36 k-points, 7 steps): 15 s on 16 vCPUs (AMD EPYC).", "r²SCAN single point with band energies, 2 runs (24 atoms, 36 k-points): 15 s (bands at 28 k-points) and 20 s (bands at 63 k-points) on 16 vCPUs (AMD EPYC).", "Together these used 23 vCPU-minutes."]}}